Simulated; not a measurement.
{"formula": "ZnO", "crystal": "ZnO", "space_group": "P6_3mc", "property": "how much a point defect lowers the lattice thermal conductivity", "of": {"defect": "As on Zn's site", "site": "2b (0.3333, 0.6667, -0.0003)", "charge": 3, "unpaired_electrons": 0, "guest's_distance_from_that_site_in_r²SCAN_Å": 0.01, "masses_amu": {"As": 74.9, "Zn": 65.4}, "1e20_per_cm3_as_percent_of_the_atoms": 0.12}, "series": ["Defects on Zn's site in ZnO, at a charge of +3, as scatterers of heat", "As on Zn's site in ZnO, at each charge, as a scatterer of heat", "As on Zn's site in different crystals, at a charge of +3, as a scatterer of heat"], "method": {"programs": "VASP 6.6.1 for the forces, phono3py 4.13 for three-phonon scattering and the Boltzmann equation, FourPhonon 1.3 for four-phonon scattering, and our own scripts for the sum over the three lowest branches, isotope scattering (by Tamura's formula), relaxations, force constants and T-matrix", "steps": ["The defect's spin and starting structure were taken from a separate search of ours in VASP, among several structures. By that search's energies in r²SCAN, set against HSE06's band edges, this is its stable charge for Fermi levels from 0 to 1.56 eV above the valence-band top, in a gap of 2.54 eV.", "It was relaxed in r²SCAN in supercells of 72 and 192 sites, and from r²SCAN's structure in HSE06 and in PBEsol in 72, each at that method's own lattice constants, in a uniform background charge. Since one k-point can distort a defect in the small supercell, r²SCAN relaxed it there with 3 symmetric ones, and the force that one alone then leaves was taken out of the other two methods' relaxations. Its distances and stretching constants are given for the large supercell in r²SCAN, and for the small one in the other two.", "In each of those, force constants were calculated for the guest and its first neighbours, and for any far-moved or spin-bearing atoms and their neighbours, by moves of ±0.02 Å, with symmetry used for equivalent atoms. In r²SCAN's small supercell that was done for the nearest 18 atoms, out to about the second neighbours, and every method takes the outer ones' part from there. HSE06 and PBEsol take the change from the small supercell to the large one from r²SCAN. Further out, to about 9 Å, the change in the force constants comes from the defect's strain and the pure crystal's third-order constants.", "Each phonon's rate of scattering is the T-matrix's, which holds to all orders for one defect in an endless crystal (after Mingo and others, 2010). It's averaged over the defect's orientations, multiplied by the concentration, and added to the phonon's other rates. A rate that is given for a frequency is a weighted mean over the phonons within about 12% of it, each scaled to it as the fourth power (or within about 20% and as the square, for the pure crystal's). So near a sharp resonance it can be far from the rate at that very frequency. Mass and bonds interfere, so their separate parts don't add up to the whole. A resonance here is a frequency at which one scattering channel's phase shift rises through an odd multiple of π/2, where that channel scatters as strongly as it can. It may be sharp or very broad, and is counted only if the shift goes on by at least 0.1π before it falls back. The shifts are found with the crystal's spectrum smoothed over about 0.2% of its highest frequency, so a resonance that needs a sharper feature of that spectrum, such as a flat band's edge, isn't counted. In 200 tests on coarser grids of frequencies and wavevectors, 96% gave the same result within 3%. In the others the lowest resonance moved by up to 60%, or was found on only one grid.", "The pure crystal was relaxed in each method, at 0 K and with no thermal expansion. HSE06's was relaxed in r²SCAN with the hybrid's change in the forces and stress added, as found in a supercell of 72 atoms.", "Its harmonic force constants come from moving each atom by ±0.02 Å, in r²SCAN in a supercell of 192 atoms. HSE06's and PBEsol's are those, plus the method's own difference from r²SCAN in 72 atoms. Each supercell has one k-point, away from Γ, and a cutoff of 420 eV. The dipoles' long-range part has VASP's Born charges in PBEsol, and the electronic permittivity in r²SCAN from our DFT code. It's multiplied by 1.09 in HSE06 and 0.88 in PBEsol, as fitted to their distant force constants.", "Its third- and fourth-order constants were fitted to the forces in small, randomly shaken supercells, in r²SCAN and in PBEsol. HSE06 has no fit of its own. It takes r²SCAN's, with the third order multiplied by 0.94, the ratio of the two methods' cubic forces in one shaken supercell.", "The conductivity is the lattice's alone, with three-phonon, four-phonon and natural isotope scattering, and is a mean over directions unless one is named. Relaxation times were summed over a mesh of 10,625 wavevectors, except in the three lowest branches, which our own script summed over 6,000 distinct ones that crowd towards Γ. There the three- and four-phonon rates are interpolated, with the three-phonon ones near Γ calculated on meshes two and four times as fine. For longer waves than were calculated, both are taken to fall as the square of the frequency. What the full solution of the Boltzmann equation adds to the relaxation times' result was taken from a mesh of 2,025 wavevectors, and the tunnelling between branches was added."], "known_error": "This method missed our pass mark against measurements at 300 K. For 11 impurities that give few free carriers, r²SCAN's added thermal resistivity is typically off by a factor of 1.6, either way, where the mark was 1.5. The worst three are off by 2.5 to 3, and the conductivity itself typically by 22%. Of 21 pairs of their samples that differ clearly, 15 are in the right order. A twelfth impurity gave no result. No oxide is in that check. It's much worse for dopants that give free carriers. For five in Si, 3C-SiC and GaN, the measured added resistivity is typically four times r²SCAN's, and can be far more, probably because the carriers' own scattering is left out. So these values aren't those of a crystal with that many free carriers. The change in the force constants is cut off beyond the nearest atoms, in every method alike. Against r²SCAN's own forces for a frozen sound wave, on ten dopants, that put the bonds' part of the scattering off by about 10% in the middle of the acoustic band, and by a typical factor of 1.5 (2.7 at worst) at the lowest frequencies tested, either way. Against published calculations of 12 defects, r²SCAN's added resistivity is within 40% for nine. For three shallow dopants it's about two to four times smaller than theirs, which we haven't explained."}, "results": {"r²SCAN": {"mean_conductivity_at_300_K_without_free_carriers_W_per_m_K": {"pure": 45.6, "1e17 per cm³": 45.5, "1e18 per cm³": 44.9, "1e19 per cm³": 39.9, "1e20 per cm³": 23.9, "1e21 per cm³": 9.27}, "defects_per_cm3_that_lower_it_by": {"a tenth": 7.6e+18, "half": 1.2e+20}, "with_1e20_defects_per_cm3": {"fall_at_300_K_percent": 48, "added_thermal_resistivity_at_300_K_m_K_per_kW": 20, "conductivity_at_300_K_with_part_of_the_scattering_W_per_m_K": {"the change of mass alone": 45.2, "the change of the bonds alone": 24.0}, "other_conductivities_W_per_m_K": {"across c, at 300 K": {"pure": 44.1, "with_defects": 23.5}, "along c, at 300 K": {"pure": 48.6, "with_defects": 24.8}, "at 200 K": {"pure": 77.9, "with_defects": 33.5}, "at 400 K": {"pure": 31.5, "with_defects": 18.8}, "at 600 K": {"pure": 18.9, "with_defects": 13.0}, "with boundaries that limit free paths to 20 nm, at 300 K": {"pure": 11.0, "with_defects": 7.54}, "with boundaries that limit free paths to 100 nm, at 300 K": {"pure": 22.2, "with_defects": 12.3}, "with boundaries that limit free paths to 1000 nm, at 300 K": {"pure": 36.3, "with_defects": 18.4}}, "below_which_half_of_the_heat_is_carried_by_relaxation_times_at_300_K": {"frequency_THz": {"pure": 2.4}, "free_path_nm": {"pure": 98}}, "mean_scattering_rates_of_phonons_at_300_K_per_ns": {"1.5 THz": {"by_the_defects": 4.7, "by_their_mass_alone": 0.023, "by_their_bonds_alone": 4.6, "in_the_pure_crystal": 14}, "2 THz": {"by_the_defects": 27, "by_their_mass_alone": 0.09, "by_their_bonds_alone": 27, "in_the_pure_crystal": 22}, "3 THz": {"by_the_defects": 120, "by_their_mass_alone": 1.3, "by_their_bonds_alone": 120, "in_the_pure_crystal": 72}, "4 THz": {"by_the_defects": 100, "by_their_mass_alone": 1.5, "by_their_bonds_alone": 100, "in_the_pure_crystal": 120}}}, "lowest_resonance": {"frequency_THz": 2.3}, "the_guest's_neighbours": [{"to": "4 O", "distance_Å": 1.72, "stretching_constant_eV_per_Å2": 22.9}], "Zn's_neighbours_in_the_pure_crystal": [{"to": "3 O", "distance_Å": 1.97, "stretching_constant_eV_per_Å2": 6.0}, {"to": "1 O", "distance_Å": 1.98, "stretching_constant_eV_per_Å2": 5.6}], "principal_stiffnesses_against_moving_that_atom_alone_eV_per_Å2": {"As": [42.8, 44.9, 44.9], "Zn in the pure crystal": [10.8, 11.5, 11.5]}}, "HSE06": {"mean_conductivity_at_300_K_without_free_carriers_W_per_m_K": {"pure": 51.5, "1e17 per cm³": 51.4, "1e18 per cm³": 50.5, "1e19 per cm³": 43.7, "1e20 per cm³": 25.5, "1e21 per cm³": 10.3}, "defects_per_cm3_that_lower_it_by": {"a tenth": 5.8e+18, "half": 9.7e+19}, "with_1e20_defects_per_cm3": {"fall_at_300_K_percent": 50, "added_thermal_resistivity_at_300_K_m_K_per_kW": 20, "conductivity_at_300_K_with_part_of_the_scattering_W_per_m_K": {"the change of mass alone": 51.2, "the change of the bonds alone": 25.6}, "other_conductivities_W_per_m_K": {"across c, at 300 K": {"pure": 50.4, "with_defects": 25.6}, "along c, at 300 K": {"pure": 53.7, "with_defects": 25.3}, "at 200 K": {"pure": 88.8, "with_defects": 36.2}, "at 400 K": {"pure": 35.4, "with_defects": 19.9}, "at 600 K": {"pure": 21.1, "with_defects": 13.9}, "with boundaries that limit free paths to 20 nm, at 300 K": {"pure": 11.0, "with_defects": 7.31}, "with boundaries that limit free paths to 100 nm, at 300 K": {"pure": 22.6, "with_defects": 11.7}, "with boundaries that limit free paths to 1000 nm, at 300 K": {"pure": 39.1, "with_defects": 18.3}}, "below_which_half_of_the_heat_is_carried_by_relaxation_times_at_300_K": {"frequency_THz": {"pure": 2.3}, "free_path_nm": {"pure": 140}}, "mean_scattering_rates_of_phonons_at_300_K_per_ns": {"1.5 THz": {"by_the_defects": 6.5, "by_their_mass_alone": 0.02, "by_their_bonds_alone": 6.4, "in_the_pure_crystal": 11}, "2 THz": {"by_the_defects": 60, "by_their_mass_alone": 0.075, "by_their_bonds_alone": 59, "in_the_pure_crystal": 18}, "3 THz": {"by_the_defects": 130, "by_their_mass_alone": 1.1, "by_their_bonds_alone": 130, "in_the_pure_crystal": 66}, "4 THz": {"by_the_defects": 120, "by_their_mass_alone": 1.6, "by_their_bonds_alone": 120, "in_the_pure_crystal": 130}}}, "lowest_resonance": {"frequency_THz": 2.2}, "the_guest's_neighbours": [{"to": "4 O", "distance_Å": 1.72, "stretching_constant_eV_per_Å2": 24.0}], "Zn's_neighbours_in_the_pure_crystal": [{"to": "3 O", "distance_Å": 1.98, "stretching_constant_eV_per_Å2": 5.6}, {"to": "1 O", "distance_Å": 1.99, "stretching_constant_eV_per_Å2": 5.2}], "principal_stiffnesses_against_moving_that_atom_alone_eV_per_Å2": {"As": [45.1, 47.7, 47.7], "Zn in the pure crystal": [10.6, 11.4, 11.4]}}, "PBEsol": {"mean_conductivity_at_300_K_without_free_carriers_W_per_m_K": {"pure": 44.0, "1e17 per cm³": 43.9, "1e18 per cm³": 43.3, "1e19 per cm³": 38.6, "1e20 per cm³": 23.5, "1e21 per cm³": 9.29}, "defects_per_cm3_that_lower_it_by": {"a tenth": 7.9e+18, "half": 1.2e+20}, "with_1e20_defects_per_cm3": {"fall_at_300_K_percent": 46, "added_thermal_resistivity_at_300_K_m_K_per_kW": 20, "conductivity_at_300_K_with_part_of_the_scattering_W_per_m_K": {"the change of mass alone": 43.6, "the change of the bonds alone": 23.6}, "other_conductivities_W_per_m_K": {"across c, at 300 K": {"pure": 42.8, "with_defects": 23.2}, "along c, at 300 K": {"pure": 46.3, "with_defects": 24.2}, "at 200 K": {"pure": 75.2, "with_defects": 33.3}, "at 400 K": {"pure": 30.4, "with_defects": 18.3}, "at 600 K": {"pure": 17.9, "with_defects": 12.6}, "with boundaries that limit free paths to 20 nm, at 300 K": {"pure": 10.4, "with_defects": 7.1}, "with boundaries that limit free paths to 100 nm, at 300 K": {"pure": 20.8, "with_defects": 11.6}, "with boundaries that limit free paths to 1000 nm, at 300 K": {"pure": 34.5, "with_defects": 17.8}}, "below_which_half_of_the_heat_is_carried_by_relaxation_times_at_300_K": {"frequency_THz": {"pure": 2.2}, "free_path_nm": {"pure": 110}}, "mean_scattering_rates_of_phonons_at_300_K_per_ns": {"1.5 THz": {"by_the_defects": 4.8, "by_their_mass_alone": 0.024, "by_their_bonds_alone": 4.7, "in_the_pure_crystal": 13}, "2 THz": {"by_the_defects": 31, "by_their_mass_alone": 0.1, "by_their_bonds_alone": 31, "in_the_pure_crystal": 22}, "3 THz": {"by_the_defects": 120, "by_their_mass_alone": 1.3, "by_their_bonds_alone": 120, "in_the_pure_crystal": 77}, "4 THz": {"by_the_defects": 94, "by_their_mass_alone": 1.4, "by_their_bonds_alone": 94, "in_the_pure_crystal": 120}}}, "lowest_resonance": {"frequency_THz": 2.3}, "the_guest's_neighbours": [{"to": "4 O", "distance_Å": 1.74, "stretching_constant_eV_per_Å2": 20.3}], "Zn's_neighbours_in_the_pure_crystal": [{"to": "4 O", "distance_Å": 1.97, "stretching_constant_eV_per_Å2": 5.6}], "principal_stiffnesses_against_moving_that_atom_alone_eV_per_Å2": {"As": [38.4, 40.5, 40.5], "Zn in the pure crystal": [10.4, 10.9, 10.9]}}}, "agreement": "At 300 K, 1e20 of these defects per cm³ lower the mean conductivity by 48% in r²SCAN, 50% in HSE06 and 46% in PBEsol. So the methods agree closely on the added resistivity, whose largest value is 1.01 times the smallest. Beside that of the Zn that it replaces, the guest's mean stiffness is 292% higher in r²SCAN, 319% higher in HSE06 and 272% higher in PBEsol. In every method the change of the bonds alone scatters more than that of mass. The lowest resonance is at 2.3 THz in r²SCAN, 2.2 THz in HSE06 and 2.3 THz in PBEsol.", "structure": {"host": {"cell_in_Å": {"r²SCAN": {"a": 3.241, "c": 5.22}, "HSE06": {"a": 3.255, "c": 5.244}, "PBEsol": {"a": 3.236, "c": 5.225}}, "sites_in_r²SCAN": [["Zn", "2b", 0.3333, 0.6667, -0.0003], ["O", "2b", 0.3333, 0.6667, 0.3793]], "starting_structure": "a measured one from the Crystallography Open Database"}, "the_guest's_place_in_r²SCAN_as_fractions_of_the_cell": [0.333, 0.667, 0.002], "nearby_atoms_in_r²SCAN_in_Å_from_the_guest_with_x_along_a_and_y_in_the_plane_of_a_and_b": [["As", 0.0, 0.0, 0.0], ["O", 1.41, -0.82, -0.56], ["O", 0.0, 1.63, -0.56], ["O", -1.41, -0.82, -0.56], ["O", 0.0, 0.0, 1.73], ["O", 0.0, 0.0, -3.23], ["Zn", 1.74, -1.0, 2.67], ["Zn", 0.0, 2.01, 2.67], ["Zn", -1.74, -1.0, 2.67], ["Zn", -1.73, 2.88, 0.02], ["Zn", 1.62, -2.94, 0.02], ["Zn", 3.36, 0.06, 0.03], ["Zn", 1.73, 2.88, 0.02], ["Zn", -3.36, 0.06, 0.02], ["Zn", -1.62, -2.94, 0.02], ["Zn", 1.63, -0.94, -2.8], ["Zn", 0.0, 1.89, -2.8], ["Zn", -1.63, -0.94, -2.8]]}, "notes": {"on all the methods": ["These values are for this defect alone, spread at random, with no clusters or precipitates. The higher concentrations may be far more than the crystal can dissolve.", "A charged defect comes with free carriers or with other defects that balance its charge, and their own scattering is left out, as is any heat that carriers conduct. For a shallow dopant, the free carriers can scatter more than the dopant does.", "The charge's pull on the ions is included only within the supercell. In 16 tests in r²SCAN, carrying it on to 11 Å by Coulomb's law typically raised the added resistivity by about 10% (from −4 to +21%), so it's probably a little low here, unless other charges screen that pull. The rates at the lowest frequencies typically rose by half, and at most nearly threefold, while some others fell. In 56 more tests it moved the lowest resonance by over 10% in about a tenth, and at most by a factor of two.", "Spin–orbit coupling is left out.", "In r²SCAN, the added resistivity at 1e20 per cm³ changes by 4.3% without the finest mesh of wavevectors, by relaxation times, and by 15% if the second neighbours' own force constants come from the strain alone. So the change in the bonds reaches far, and some of it probably lies beyond the atoms that were moved.", "The pure crystal's own force constants and scattering rates were calculated once beforehand, in 715 core-hours, which the runs below leave out.", "VASP prints its BRMIX warning once in a charged cell's first, rough run, since that starts from neutral atoms' density. That one is harmless."]}, "run_times": ["r²SCAN relaxation in VASP, 4 runs (72 to 192 atoms): 1,221 to 4,774 s each on 32 vCPUs (AMD EPYC, Intel Xeon).", "r²SCAN relaxation in VASP (72 atoms): 212 s on 16 vCPUs (Intel Xeon).", "r²SCAN force constants in VASP, 2 runs (72 atoms): 1,814 to 2,764 s each on 16 vCPUs (AMD EPYC, Intel Xeon).", "the change in the force constants, and the supercell's stability, 8 runs: 2 s each on 4 vCPUs (AMD EPYC, Intel Xeon).", "r²SCAN force constants in VASP, 3 runs (192 atoms): 4,140 to 4,264 s each on 32 vCPUs (AMD EPYC, Intel Xeon).", "the T-matrix, and the Boltzmann equation in phono3py, 3 runs: 204 to 288 s each on 16 vCPUs (AMD EPYC, Intel Xeon).", "the scattering's phase shifts, for any resonances, 3 runs: 49 to 66 s each on 16 vCPUs (AMD EPYC).", "HSE06 relaxation in VASP (72 atoms): 1,183 s on 32 vCPUs (AMD EPYC).", "HSE06 force constants in VASP, 3 runs (72 atoms): 1,342 to 1,676 s each on 32 vCPUs (AMD EPYC).", "PBEsol relaxation in VASP (72 atoms): 243 s on 16 vCPUs (AMD EPYC).", "PBEsol force constants in VASP (72 atoms): 825 s on 16 vCPUs (Intel Xeon)."]}